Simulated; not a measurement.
{"formula": "BiScSe2", "space_group": "R-3m", "property": "band gap", "method": {"name": "HSE06, without phonons or spin–orbit coupling, but for the values that name the coupling", "program": "dft", "known_error": "In our tests HSE06 closed several narrow gaps, of up to 0.3 eV, and an optical one of 0.75 eV. A zero can also be false where the real crystal has a lower symmetry."}, "notes": ["The calculation keeps the crystal's symmetry, so it could miss a gap that needs orbitals or charges to order, or atoms to pair."], "structure": {"cell": {"a": 3.775, "c": 26.456}, "sites": [["Bi", "3a", 0, 0, 0], ["Sc", "3b", 0, 0, 0.5], ["Se", "6c", 0, 0, 0.1086]], "relaxed_in": "r²SCAN+rVV10", "starting_structure": "a calculated one from the Alexandria database"}, "values": {"band_gap_eV": 0.0, "band_gap_with_spin_orbit_eV": 0.0}, "ground_state": {"method": "r²SCAN+rVV10", "program": "dft", "energy_above_hull_meV_per_atom": 96, "band_gap_eV": 0.0, "band_gap_with_spin_orbit_eV": 0.0, "magnetic_order": "none"}, "notes_on_the_results": {"notes": ["When HSE06 is made self-consistent with spin–orbit coupling, there is still no gap."]}, "run_times": {"this_property": ["HSE06 single point with band energies (4 atoms, 144 k-points, bands at 3 k-points): 44 s on 16 vCPUs (AMD EPYC).", "r²SCAN+SOC single point with band energies (4 atoms, 338 k-points, with a search for the band edges over many further k-points): 9 s on 16 vCPUs (AMD EPYC).", "HSE06+SOC single point with band energies (4 atoms, 144 k-points, bands at 1 k-point): 2.0 min on 16 vCPUs (AMD EPYC).", "r²SCAN single point, 2 runs (4 atoms): 4 s (100 k-points) and 21 s (2,700 k-points) on 4 vCPUs.", "r²SCAN single point with band energies (4 atoms, 512 k-points, bands at 267 k-points): 27 s on 4 vCPUs (AMD EPYC).", "Together these used 50 vCPU-minutes."]}}